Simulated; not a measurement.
{"formula": "CoAu2F8", "space_group": "C2/m", "property": "magnetic ground state among collinear orders", "method": {"name": "r²SCAN+U+rVV10 (U = 2.3 eV on Co)", "program": "dft", "known_error": "On oxides and halides with a U in our tests, it told rightly whether a magnet has a net moment or is an antiferromagnet in 158 of 184, missed measured ordered moments by 0.3 μB on average, and gave an order to 10 of 11 that really have none. Its competing phases and elements may have used any of our builds. Put on one zero, their energies agreed within 0.13 meV per atom in nine of ten, but about one magnetic run in fifty ended in another state."}, "notes": ["The moments are spins alone, and a site's is that within a sphere whose radius is about 0.4 of its atom's shortest bond.", "A label such as F1 counts that element's sites, in the structure's order.", "The values with spin–orbit coupling rest on a further run, with no atom moved and the spins started along c. All the others leave it out.", "Moments that are too large can reverse the polarisation's sign, as they do in iron."], "caution": "Some of these results are doubtful; see the notes after them.", "structure": {"cell": {"a": 10.289, "b": 6.798, "c": 4.195, "beta": 105.75}, "sites": [["Co", "2a", 0, 0, 0], ["Au", "4i", 0.3633, 0, 0.7558], ["F", "4i", 0.1079, 0, 0.7382], ["F", "4i", 0.3676, 0, 0.2625], ["F", "8j", 0.1296, 0.2111, 0.2492]], "relaxed_in": "r²SCAN+U+rVV10 (U = 2.3 eV on Co)", "starting_structure": "a calculated one from the Alexandria database"}, "values": {"magnetic_order": "ferromagnetic", "kind_of_order_is_decided_in_this_method": false, "net_moment_μB_per_formula_unit": 3.8, "magnetisation_T": 0.31, "site_moments_μB": {"Co": 2.96, "Au": -0.04, "F1": 0.21, "F3": 0.04}, "spin_polarisation_at_fermi_level_percent": -3, "with_spin_orbit": {"sizes_of_spin_moments_μB": {"Co": 2.96, "F": {"from": 0.0, "to": 0.21}}, "net_spin_moment_μB_per_formula_unit": 3.71}, "without_it_on_the_same_k_points": {"sizes_of_spin_moments_μB": {"Co": 2.96, "F": {"from": 0.0, "to": 0.21}}, "net_spin_moment_μB_per_formula_unit": 3.7}, "list_of_orders": [{"order": "spins opposed in none of the Co–Co pairs at 4.19 Å and half at 6.17 Å", "energy_meV_per_magnetic_atom": -3.0}, {"order": "parallel spins", "energy_meV_per_magnetic_atom": 0}, {"order": "spins opposed in half of the Co–Co pairs at 4.19 Å and half at 6.17 Å", "energy_meV_per_magnetic_atom": 1.1}, {"order": "spins opposed in none of the Co–Co pairs at 4.19 Å and all at 6.17 Å", "energy_meV_per_magnetic_atom": 1.2}, {"order": "spins opposed in all of the Co–Co pairs at 4.19 Å and all at 6.17 Å", "energy_meV_per_magnetic_atom": 1.4}]}, "ground_state": {"method": "r²SCAN+U+rVV10", "program": "dft", "energy_above_hull_meV_per_atom": 131}, "notes_on_the_results": {"notes": ["By their coarse meshes of k-points, the list's energies can be several meV off.", "The polarisation is averaged over about 0.1 eV, and is negative since it favours the minority spin.", "The crystal lies 131 meV per atom above another structure of this formula, one built by analogy with a form of NiAu₂F₈, in space group P2_1/c.", "The magnetic order is undecided, since the lowest states are too close to rank with confidence. One of them has opposed spins and no net moment, and the values are for another.", "No state is clearly lower than this one, of those found from 17 collinear starts. The list's distances and energies, per Co, are from rougher runs with fewer k-points, on the structure relaxed from parallel spins. With the two compared states relaxed and with the full k-points, the best other state lies 0.9 meV per Co lower. That is so slight that parallel spins are shown by convention. The list leaves out further states, from +2.7 up.", "The electrons with a U may settle in several states, and this is the lowest that a search found in this cell.", "The crystal comes out as a metal with its U, which suits insulators: a U favours moments, and an order of charges or orbitals that would open a gap can be missed."]}}